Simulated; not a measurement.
{"formula": "NaTlCa2O4", "space_group": "Imma", "property": "relaxed structure and formation energy", "method": {"name": "r²SCAN", "program": "our DFT code", "known_error": "On oxides and halides in our tests, it missed measured formation enthalpies by 0.07 eV per atom and volumes by 1% on average. Its competing phases and elements may have used any of our builds. Put on one zero, their energies agreed within 0.13 meV per atom in nine of ten, but about one magnetic run in fifty ended in another state."}, "notes": ["A learned potential took the relaxation's first steps, and DFT finished it. No distortion of lower symmetry was looked for, except any that an order of spins or orbitals brings, so the crystal may be unstable against one.", "The values with spin–orbit coupling rest on a further run, with no atom moved. All the others leave it out. In our tests on six compounds, our DFT code and VASP differed by 0.01 eV per atom on average in the coupling's effect on the formation energy.", "The hull is built from a list of measured and predicted phases of these elements, in the same method. Most of those were relaxed by a learned potential and then loosely by DFT, which in a few left the potential's cell as it was.", "Without spin–orbit coupling, which lowers free atoms of Tl, Pb, Bi and Po, the cohesive energy is too high.", "A label such as Ca1 counts that element's sites, in the structure's order.", "The formation energy is relative to bcc Na, hcp Tl, fcc Ca and O₂ molecules.", "Our list of phases has no other structure of this formula, so none was compared.", "The gap in r²SCAN is typically 20 to 30% too narrow, by our tests."], "structure": {"cell": {"a": 6.82, "b": 6.846, "c": 9.246}, "sites": [["Na", "4c", 0.25, 0.25, 0.25], ["Tl", "4a", 0, 0, 0], ["Ca", "4b", 0, 0, 0.5], ["Ca", "4d", 0.25, 0.25, 0.75], ["O", "8h", 0, 0.0127, 0.7611], ["O", "8i", 0.2426, 0.25, 0.5012]], "relaxed_in": "r²SCAN", "before_relaxation": {"source": "a calculated one from the Alexandria database", "space_group": "Imma", "cell": {"a": 6.903, "b": 6.943, "c": 9.355}, "sites": [["Na", "4c", 0.25, 0.25, 0.25], ["Tl", "4a", 0, 0, 0], ["Ca", "4b", 0, 0, 0.5], ["Ca", "4d", 0.25, 0.25, 0.75], ["O", "8h", 0, 0.0139, 0.7604], ["O", "8i", 0.2408, 0.25, 0.5016]]}}, "values": {"formation_energy_eV_per_atom": -2.187, "energy_above_hull_meV_per_atom": 28, "cohesive_energy_eV_per_atom": 4.52, "band_gap_eV": 1.78, "gap_is_direct": false, "least_direct_gap_eV": 2.0, "density_g_per_cm3": 5.72, "volume_Å3_per_atom": 13.49, "magnetic_order": "none", "formation_energy_with_spin_orbit_eV_per_atom": -2.176, "band_gap_with_spin_orbit_eV": 1.77, "least_direct_gap_with_spin_orbit_eV": 2.01, "dimensions_of_bonding": 3, "is_polar": false, "nearest_neighbours_Å": {"Tl–O": 2.21, "Ca–O": 2.3, "Na–O": 2.32}, "neighbours": {"Na": "6 O (2 at 2.32 and 4 at 2.48 Å) [NaO₆ octahedron]", "Tl": "6 O (2 at 2.21 and 4 at 2.45 Å)", "Ca1": "6 O (4 at 2.38 and 2 at 2.42 Å) [CaO₆ octahedron]", "Ca2": "6 O (2 at 2.30 and 4 at 2.36 Å) [CaO₆ octahedron]", "O1": "1 Tl at 2.21 Å, 3 Ca (2 at 2.36 and 1 at 2.42 Å) and 2 Na at 2.48 Å", "O2": "3 Ca (1 at 2.30 and 2 at 2.38 Å), 1 Na at 2.32 Å and 2 Tl at 2.45 Å"}, "shortest_distances_of_other_pairs_Å": {"Na–Tl": 3.34, "Na–Ca": 3.34, "Tl–Ca": 3.34, "Ca–Ca": 3.34, "Na–Na": 3.41, "Tl–Tl": 3.42}, "lowest_mixture_of_other_formulas": [{"formula": "CaO", "space_group": "Fm-3m", "share_of_atoms": 0.5, "formation_energy_eV_per_atom": -3.219, "structure_is_from": "the Materials Project"}, {"formula": "NaTlO2", "space_group": "R-3m", "share_of_atoms": 0.5, "formation_energy_eV_per_atom": -1.212, "structure_is_from": "the Materials Project"}], "energy_above_that_mixture_meV_per_atom": 28}, "notes_on_the_results": {"notes": ["Through its 6 O, Na shares edges with 2 Na, 4 Tl and 6 Ca, and corners with 6 Ca. Through its 6 O, Tl shares edges with 4 Na, 2 Tl and 6 Ca, and corners with 6 Ca. Through its 6 O, Ca1 shares edges with 4 Na, 2 Tl and 6 Ca, and corners with 6 Tl. Through its 6 O, Ca2 shares edges with 2 Na, 4 Tl and 6 Ca, and corners with 6 Na.", "No moments survive from a start with parallel spins.", "The band gap is indirect, from the zone-boundary point k = (0.5, 0, 0.5) to Γ. The least direct gap lies at Γ. Here k is in the reciprocal axes of the conventional cell."]}, "run_times": {"relaxation_and_ground_state": ["The learned potential PET-MAD, first guess at the structure, which DFT may not use (16 atoms): 10 s on 4 vCPUs (AMD EPYC).", "Our DFT code, r²SCAN single point, 3 runs (16 atoms): from 7 s (3×3×3 k-mesh) to 21 s (192 k-points) on 4 vCPUs (Intel Xeon), summing to 42 s.", "Our DFT code, r²SCAN relaxation (16 atoms, 48 k-points, 4 steps): 19 s on 4 vCPUs (Intel Xeon).", "Our DFT code, r²SCAN single point with band energies, 2 runs (16 atoms, 48 k-points): 12 s (bands at 9 k-points) and 21 s (bands at 52 k-points) on 4 vCPUs (Intel Xeon).", "Our DFT code, r²SCAN+SOC single point with band energies (16 atoms, 3×3×3 k-mesh, bands at 10 k-points): 10 s on 16 vCPUs (Intel Xeon).", "Together these used 9.6 vCPU-minutes."]}}